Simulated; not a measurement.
{"property": "core-level binding energies and their shifts (XPS)", "surface": "α-cristobalite SiO₂(101) with 4.9 single silanols per nm²", "species": "NbCl5 (niobium pentachloride), adsorbed whole. Its Nb is bonded to 1 O of the surface. It accepts 1 hydrogen bond.", "structure_from": "r²SCAN+rVV10 in our DFT code relaxed it, after a search with a learned potential. It's the lowest structure found in which the adsorbate stays whole, and its reactions, which may lead lower, weren't searched for. In that functional it lies at -1.08 eV from the clean slab and the free adsorbate.", "series": ["Core levels after adsorption of compounds of Nb on α-cristobalite SiO₂(101) with 4.9 single silanols per nm², changing the ligands", "Core levels after adsorption of the compounds MCl5 on α-cristobalite SiO₂(101) with 4.9 single silanols per nm², changing the central atom M", "Core levels after adsorption of NbCl5 on hydroxylated crystalline oxides, changing the oxide", "Core levels after adsorption of NbCl5 on hydroxylated SiO₂, changing its form and face", "Core levels after adsorption of NbCl5 on the metals, nitrides and oxides that meet in selective deposition, changing the surface"], "slab": "The slab was cut from the bulk crystal, with two sheets of tetrahedra. Its lowest layers are held at the bulk's places, and their cut bonds are capped with H. Its top was annealed with the learned potential PET-MAD-S 1.6, and r²SCAN+rVV10 then chose among several forms. Here its cell has 64 O, 32 Si, 16 H, Nb and 5 Cl in all, on 1.63 nm², which makes 0.61 of the added species per nm².", "definition": "A binding energy is the energy that takes one electron out of that atom's core shell, with the other electrons relaxed and the nuclei held, as in the main line of an X-ray photoelectron spectrum (XPS). It counts from the clean face's vacuum level, with the substrate's own lines held where they are on the clean face, as spectra are aligned in practice. A measured spectrum counts from the sample's Fermi level, and so lies several eV lower, so it's the distances between the lines here, the substrate's included, that compare with one. A shift is this line less the other, so that a positive one is a higher binding energy. Its initial-state part is the change in the depth of the shell's Kohn–Sham level without a hole, and its final-state part is the rest, which is negative where the hole is better screened. Satellites, multiplets and vibrations are left out.", "method": "Plane-wave PAW DFT in VASP 6.6.1, in r²SCAN, HSE06 and PBEsol, all on that one structure, with a cutoff of 450 eV, real-space projectors, Gaussian smearing of 0.05 eV, the Γ point, and the Coulomb kernel cut off across the vacuum. The PAW files are O, Si_GW, H, Nb_sv and Cl_GW. Each energy is the difference of two self-consistent total energies, with and without the hole (ΔSCF). The hole is spherical and has no spin, and the rest of the core is frozen. The runs have no spin. The electron leaves the slab. Our own classical correction turns the thin slab, with a hole in every cell, into a thick solid with one hole. It treats the hole as a charge in a layered dielectric (after Komsa and Pasquarello, Phys. Rev. Lett. 110, 095505, 2013), whose permittivity is the slab's own answer to a field in r²SCAN. With a hole the bands' fillings are held, with few or no empty bands, so VASP's warnings of too few bands and of their order are expected. The energy is minimised until a step gains under 3 meV, or for at most 16 steps (twice, if those still gain over 30), in PBEsol from the ground state's orbitals, and then in each other functional from the last one's. That aims at the state which grows out of the ground state, though where the hole pulls an empty level down, electrons can drift into it. Charges are Bader's, from critic2, and count the hole's own. They're only a rough guide to a shift, since a hole makes its atom's basin swell, and the border between two atoms of one element moves easily. So a species' gain of Bader electrons overstates what the hole draws from the slab, most of all where its atom is bonded to the surface. A bond here is a distance within about 0.4 Å of the sum of two covalent radii.", "scale": "The calculation gives only differences, so each functional is made to match one measured line of each element, which no shift depends on: Nb 3d5/2 at 202.3 eV from the Fermi level in niobium (as given by the X-Ray Data Booklet), with HSE06 made to match r²SCAN on NbCl5 gas instead; Cl 2p3/2 at 207.39 eV in HCl gas (as given by Beach, 1985); O 1s at 539.9 eV in H2O gas (as given by Ozaki et al., 2016); Si 2p3/2 at 107.1 eV in SiH4 gas (our estimate from the 107.3 eV that Ozaki et al., 2016 give for Si 2p, which we take for the doublet's centre). ", "known_errors": "Our lab check was on OH, water and small molecules on oxides, half of them on TiO₂. r²SCAN missed 14 measured shifts between two lines of one element in one sample by 0.30 eV on average, or 11% of their mean size (HSE06 by 0.31 eV and PBEsol by 0.29 eV), and by 1.1 at most, and had the right sign in 14 of the 14 of 0.2 eV or more. It missed 4 distances between lines of unlike elements by 0.34 eV on average, or 0.16% (HSE06 by 0.26 eV and PBEsol by 0.53 eV), and by 0.5 at most. That met our own marks. It had no case like this one, with such a species on this sort of substrate, so these values' errors may be larger. A transition metal's own line in a compound is less sure: r²SCAN missed 6 measured shifts of Ti, Cr, Fe and Co between gases by 0.45 eV on average, or 18% (HSE06 by 0.30 eV). The scale of Nb is set in a metallic crystal, and carries over to other materials less well. On such scales r²SCAN's binding energies of gases were off from measurements by -0.1 to +0.1 eV for Sn, -1.2 to -0.3 eV for Ti, -1.1 to -0.3 eV for Cr, +0.3 to +0.4 eV for Fe and +0.2 to +0.9 eV for Co (at most 0.3%), and no other element was tested. A distance between such a line and another element's has that error too, and shifts between like compounds should be surer. On the molecules by which we chose the PAW files, r²SCAN's shifts differed on average from those of all-electron PySCF, whose whole core relaxes, by 0.12 eV for Nb (5%; 2 molecules; 0.08 eV in the final-state part alone), 0.09 eV for Cl (3%; 7 molecules; 0.03 eV in the final-state part alone), 0.03 eV for O (2%; 8 molecules; 0.05 eV in the final-state part alone) and 0.18 eV for Si (7%; 6 molecules; 0.11 eV in the final-state part alone). In tests on a few insulators and semiconductors, a line moved by 0.03 eV on average and 0.16 at most with the holes twice as far apart, at the same coverage (21 holes, in PBEsol); by 0.03 eV on average and 0.10 at most with a thicker slab (9 holes, in PBEsol); by 0.01 eV on average and 0.08 at most with a finer k-mesh (15 holes, in PBEsol); by 0.03 eV on average and 0.13 at most with a cutoff of 600 eV and exact projectors (9 holes, in r²SCAN). Between our thin slabs of one compound, the distance of the substrate's own lines from each other varies by up to about 0.4 eV (0.7 in SrTiO₃). No shift of a surface species from a free molecule was checked against measurements, and such a one also has the error of the face's vacuum level. The lines are for this coverage, and include the field of the species in the other cells. In three PBEsol tests outside metals, a quarter of the coverage moved a line by 0.14 to 0.37 eV, or 14 to 27% of the species' change to the vacuum level. A line also depends on its structure: bonds 0.02 Å shorter moved one molecule's Hf 4f by 0.22 eV.", "substrate": {"about": "Its own lines are of a hole on one atom near the clean slab's middle, which is only 4 Å under its outermost atoms, moved by their initial-state shifts to the mean of that element's atoms there.", "binding_energy_eV": {"Si 2p3/2": {"r²SCAN": 108.64, "HSE06": 108.69, "PBEsol": 108.4}, "O 1s": {"r²SCAN": 537.97, "HSE06": 537.95, "PBEsol": 537.94}}, "electronic_permittivity_in_the_slab's_middle_in_r²SCAN": 2.2, "change_of_the_vacuum_level_from_the_clean_face's_in_r²SCAN_eV": 0.16}, "lines": [{"line": "Nb 3d5/2", "atom": "Nb1", "which_is": "Nb in NbCl5, bonded to 5 Cl, and to O of the surface", "atoms_like_it_with_itself": 1, "bond_lengths_ang": {"Cl": [2.26, 2.31, 2.32, 2.36, 2.37], "surface O": [2.31]}, "height_over_the_clean_face's_outermost_heavy_atom_ang": 1.9, "binding_energy_eV": {"r²SCAN": 213.93, "HSE06": 213.99, "PBEsol": 213.29}, "shifts": [{"from": "free NbCl5's Nb bonded to 5 Cl", "eV": {"r²SCAN": -0.78, "HSE06": -0.73, "PBEsol": -0.85}, "initial-state_part_in_r²SCAN_eV": -0.02, "final-state_part_in_r²SCAN_eV": -0.76}], "in_r²SCAN": {"bader_charge_without_and_with_the_hole_e": [2.44, 2.18], "species'_gain_of_bader_electrons_with_the_hole": 0.14, "correction_for_the_hole's_images_already_included_eV": 2.25}}, {"line": "Cl 2p3/2", "atom": "Cl2", "which_is": "Cl in NbCl5, bonded to Nb", "atoms_like_it_with_itself": 4, "bond_lengths_ang": {"Nb": [2.36]}, "height_over_the_clean_face's_outermost_heavy_atom_ang": 2.0, "binding_energy_eV": {"r²SCAN": 204.67, "HSE06": 204.71, "PBEsol": 204.65}, "shifts": [{"from": "free NbCl5's Cl bonded to Nb (the mean of 5 such atoms, at 205.83 eV in r²SCAN, which lie from 205.43 to 206.10)", "eV": {"r²SCAN": -1.16, "HSE06": -1.17, "PBEsol": -1.18}, "initial-state_part_in_r²SCAN_eV": -0.53, "final-state_part_in_r²SCAN_eV": -0.63}], "in_r²SCAN": {"bader_charge_without_and_with_the_hole_e": [-0.54, 0.07], "species'_gain_of_bader_electrons_with_the_hole": 0.09, "range_of_the_like_atoms'_initial-state_shifts_from_this_one_eV": [-0.01, 0.15], "correction_for_the_hole's_images_already_included_eV": 2.25}}, {"line": "Cl 2p3/2", "atom": "Cl3", "which_is": "Cl in NbCl5, bonded to Nb", "atoms_like_it_with_itself": 1, "bond_lengths_ang": {"Nb": [2.26]}, "height_over_the_clean_face's_outermost_heavy_atom_ang": 4.1, "binding_energy_eV": {"r²SCAN": 205.29, "HSE06": 205.35, "PBEsol": 205.23}, "shifts": [{"from": "free NbCl5's Cl bonded to Nb (the mean of 5 such atoms, at 205.83 eV in r²SCAN, which lie from 205.43 to 206.10)", "eV": {"r²SCAN": -0.54, "HSE06": -0.53, "PBEsol": -0.61}, "initial-state_part_in_r²SCAN_eV": 0.14, "final-state_part_in_r²SCAN_eV": -0.68}], "in_r²SCAN": {"bader_charge_without_and_with_the_hole_e": [-0.43, 0.13], "species'_gain_of_bader_electrons_with_the_hole": 0.11, "correction_for_the_hole's_images_already_included_eV": 2.33}}, {"line": "O 1s", "atom": "O4", "which_is": "surface O bonded to H and Si, and to Nb of the species", "atoms_like_it_with_itself": 1, "bond_lengths_ang": {"H": [0.99], "Si": [1.68], "species Nb": [2.31]}, "hydrogen_bonds": ["donated to O, 1.98 Å from the H"], "height_over_the_clean_face's_outermost_heavy_atom_ang": -0.2, "binding_energy_eV": {"r²SCAN": 539.06, "HSE06": 539.09, "PBEsol": 538.94}, "shifts": [{"from": "the substrate's own line", "eV": {"r²SCAN": 1.09, "HSE06": 1.14, "PBEsol": 1.0}, "initial-state_part_in_r²SCAN_eV": 1.26, "final-state_part_in_r²SCAN_eV": -0.17}], "in_r²SCAN": {"bader_charge_without_and_with_the_hole_e": [-1.49, -0.93], "correction_for_the_hole's_images_already_included_eV": 2.11}}], "agreement_of_the_functionals": {"shifts_whose_sign_they_agree_on": 4, "shifts_whose_sign_they_disagree_on": 0, "their_mean_span": "0.09 eV, or 10% of the shifts' mean size"}, "clean_face's_top_atoms'_binding_energies_in_r²SCAN_eV": ["O bonded to H and Si, 0.3 Å deep: 538.52", "O bonded to 2 Si, 1.3 Å deep: 538.13", "O bonded to 2 Si, 1.9 Å deep: 538.04", "O bonded to 2 Si, 2.9 Å deep: 537.98"], "structure": {"about": "In Å, with z along the outward normal. The atoms with lines are numbered, and the rest of the species and the slab's nearest atoms follow.", "cell_ang": [[12.857, 0.0, 0.0], [-2.052, 12.692, 0.0], [0.0, 0.0, 23.0]], "atoms": ["Nb1 0.00 0.00 0.00", "Cl2 2.01 -1.23 0.12", "Cl3 -0.59 -0.30 2.16", "O4 0.75 0.39 -2.15", "Cl -1.80 1.32 -0.62", "Cl -1.05 -1.84 -0.92", "Cl 1.28 1.97 0.32", "H 1.70 0.60 -2.04", "Si 0.36 -0.16 -3.69", "H 0.55 3.56 -1.32", "O 1.14 -1.55 -3.86", "O 0.91 0.96 -4.71", "O -1.20 -0.42 -3.88", "H -2.34 3.71 -1.85", "H 3.54 -2.81 -1.54", "O 3.66 0.85 -1.94", "H 4.09 0.04 -1.65", "O 0.00 -3.90 -3.25", "O -2.55 1.76 -3.83", "O -3.20 3.85 -2.29", "O -0.03 4.13 -1.84", "O 2.85 2.46 -3.70", "O 4.06 -2.50 -2.29", "Si 1.64 2.41 -4.77"]}, "run_times": ["the ground state of a slab in VASP, in PBEsol and then r²SCAN and then HSE06, with its answer to a field (118 atoms): 1,296 s on 16 vCPUs (AMD EPYC).", "a core hole of a slab in VASP, in PBEsol and then r²SCAN and then HSE06, 4 runs (118 atoms): 922 to 1,277 s each on 16 vCPUs (AMD EPYC, Intel Xeon)."]}